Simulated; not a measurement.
{"formula": "Ca2CuZn2P3", "space_group": "P6_3/mmc", "property": "point defect", "of": {"defect": "Al on Zn's site"}, "method": {"name": "HSE06 supercell at one k-point, with the atoms held where r²SCAN left them after a search in PBEsol, and corrected for its size", "program": "VASP 6.6.1, with our DFT code for the band gap and the permittivities, and pydefect 0.10.1 for the correction", "known_error": "Twenty donors' levels were 0.13 eV from measured ones on average, but the eight deeper than 0.1 eV were 0.3 off and the worst 1.2."}, "notes": ["Charges from +1 to −1 were calculated, in a supercell of 112 atoms whose images lie 10.6 Å apart. There, at one mean-value k-point, away from Γ, VASP relaxed ten defect structures with PBEsol, and then, with r²SCAN, the best at each charge that the defect held. A relaxation stops, often at its first step in the second functional, once it is predicted to gain under 4 meV more in the first or 8 meV in the second, and that gain is counted. One that runs out of steps may have up to 50 meV left. The size correction (after Kumagai and Oba) uses a static permittivity of 16 to 20 by axis.", "Only the nearest neighbours are listed, so longer bonds may be left out.", "A shallow level's depth isn't the hybrid's own, since the model takes its mass and permittivity from the study in r²SCAN."], "caution": "Some of these results are doubtful; see the notes after them.", "values": {"host_band_gap_eV": 0.88, "stable_charges": [1, 0], "transition_levels": [{"charges": "+1/0", "above_valence_band_eV": 0.86, "below_conduction_band_eV": 0.02, "kind": "shallow donor"}]}, "structure": {"cell": {"a": 4.015, "c": 21.465}, "sites": [["Ca", "4e", 0, 0, 0.1586], ["Cu", "2c", "1/3", "2/3", 0.25], ["Zn", "4f", "1/3", "2/3", 0.5424], ["P", "2d", "1/3", "2/3", 0.75], ["P", "4f", "1/3", "2/3", 0.0749]], "relaxed_in": "r²SCAN", "starting_structure": "a measured one from the Crystallography Open Database"}, "ground_state": {"method": "r²SCAN", "program": "our DFT code", "energy_above_hull_meV_per_atom": 0, "magnetic_order": "none"}, "notes_on_the_results": {"notes": ["VASP then ran HSE06 on two of the defect's structures and on the perfect cell, with the atoms held. Those are the states that were stable in r²SCAN or might become so, and the hybrid hasn't tested any other charge. The valence-band top is the perfect cell's highest level, moved by r²SCAN's step from its k-point to the true top, and the gap of 0.9 eV is HSE06's by our DFT code.", "As the Fermi level rises through the gap, the defect's charge goes from +1 to 0. (+1/0) is shallow: no deeper state of its electron was found, and a hydrogen-like model with a calculated band mass of 0.5 free-electron masses binds it by roughly 0.022 eV. No negative state was found to be stable in the gap.", "Counting from the valence-band top, the study from r²SCAN's energies, in the same gap, has (+1/0) shallow, about 0.022 eV from the conduction-band bottom by a hydrogen-like model.", "At a charge of +1, it has 4 P at 2.38 Å and 3 Zn at 2.96 to 2.99 Å, where Zn had 4 P at 2.42 to 2.52 Å and 3 Zn at 2.95 Å.", "At a charge of −1 the extra electrons spread widely from each of the search's usual starting structures that settled in PBEsol, whose conduction band lies too low. So four distorted starting structures were relaxed again at a k-point where that band lies 0.15 eV higher. None gave a settled structure with those electrons localised in the gap. A DX centre isn't ruled out.", "The remaining notes are on the crystal's structure and ground state.", "In r²SCAN, a gap as narrow as this crystal's is often half the real one, or less."]}, "run_times": {"this_property": ["Our DFT code, r²SCAN single point (16 atoms, 72 k-points): 12 s on 4 vCPUs (AMD EPYC).", "Our DFT code, HSE06 single point with band energies (16 atoms, 98 k-points, bands at 1 k-point): 2.2 min on 16 vCPUs (AMD EPYC).", "Our DFT code, r²SCAN single point with band energies (16 atoms, 98 k-points, bands at 4 k-points): 12 s on 4 vCPUs (AMD EPYC).", "Our DFT code, r²SCAN DFPT Γ-point phonons, permittivity and Born charges with their ground state (16 atoms, 162 k-points, further k-points of its own for the field's response): 1.8 min on 16 vCPUs (AMD EPYC).", "pydefect, finite-size charge corrections, 10 runs: 2 to 4 s each on 4 vCPUs, summing to 26 s.", "Its runs, timed or not, include those on the perfect crystal, and the semilocal search for the defect's structures."]}}